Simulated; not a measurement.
{"material": "amorphous SiO₂/largely crystalline HfO₂ with an oxide layer of 50% Mg and 50% Nb", "family": "dipole layers between amorphous silica and largely crystalline hafnia", "design": {"dopant": "Nb", "codopant": "Mg", "share": 50}, "added_cations_1e14_per_cm2": {"Mg": 3.63, "Nb": 3.63}, "method": "Learned potentials made this structure. NEP89 quenched the two films, and PET-MAD relaxed them, and then, with every mass set to 25 u, melted the middle of the stack at 5000 K, held it at 3200 K for 4.5 ps, cooled it to 1400 K in 9 ps and then to 100 K, and relaxed it. r²SCAN at 500 eV (PAW, Γ point, dipole correction) then relaxed it for up to 12 steps, towards 0.12 eV/Å. Atoms tagged 0 stayed where the potentials put them, and those tagged 2 moved as one body. The undoped stacks' and crystalline oxides' values were calculated beforehand in the DFT code, with the same PAW files. A threshold shift is the vacuum step of a blank, which is the same stack with a layer of HfO₂, less this stack's.", "check_against_measurements": "This method missed its check: for six elements, differences between mean shifts were 0.32 V off, where 0.25 was allowed and predicting no change gives 0.44. That supports a large change's direction, and not its size. The other quantities are unchecked. No measured shift was compared for Nb.", "limits": "There is no silicon channel, gate metal or fixed charge, and the layer was put at the interface by hand. The potentials have no explicit long-range electrostatics. PET-MAD's energies favour large dipoles more than r²SCAN's do, so it probably exaggerates differences between layers. The slab's free faces can set its gap. The melt's height is fixed by an assumed volume for each oxide, which the added thickness mostly repeats.", "note": "This is one small glass. Its step scatters from glass to glass by 0.6 to 1.2 V, depending on the layer, so only the mean of many is a prediction. A state's shares are as the DFT code divides it among the atoms, and another division would give other shares.", "zero_of_the_shifts": "The blank only adds HfO₂ to HfO₂, which should shift nothing, yet its vacuum step lies 0.26 ± 0.05 V from that of the stack with no layer, for an unknown cause. So the zero of these shifts is unsure by about that much, and those from the blank were mostly more negative than the measured ones. This layer's mean shift is negative from the blank and positive from the stack with no layer, so the calculation doesn't show which way it moves a threshold.", "threshold_shift_of_all_cells_V": {"mean": -0.062, "standard_error": 0.082, "cells": 128, "mean_from_the_stack_with_no_layer": 0.203}, "r2SCAN": {"vacuum_step_hafnia_less_silica_eV": -1.295, "slab_gap_eV": 3.512, "highest_filled_state_shares": {"O": 0.95, "Si": 0.04, "Hf": 0.0, "Mg": 0.01, "Nb": 0.0}, "lowest_empty_state_shares": {"O": 0.33, "Si": 0.01, "Hf": 0.02, "Mg": 0.0, "Nb": 0.63}, "threshold_shift_V": 0.329, "largest_force_left_eV_per_angstrom": 0.361, "dopants": {"Mg": {"effective_coordination_number": 3.83, "oxygen_bond_angstrom": 2.002, "share_of_its_oxygens_on_Si": 0.47, "share_of_its_oxygens_on_Hf": 0.67}, "Nb": {"effective_coordination_number": 5.03, "oxygen_bond_angstrom": 1.941, "share_of_its_oxygens_on_Si": 0.26, "share_of_its_oxygens_on_Hf": 0.68}}, "Si_O_Si_bridges": 42, "oxygens_on_one_Si": 12, "O_O_bonds": 0}, "HSE06_on_that_structure": {"vacuum_step_hafnia_less_silica_eV": -1.395, "slab_gap_eV": 4.667}, "structure_from_the_learned_potentials": {"cell_angstrom": [10.5, 10.5, 29.0], "elements": "O Si Si Si O O O Si O O O O O O O Si O O Si Si O O Si O O Si O O Si O Si O Si O Si O O O Si O O O O O Si Si O O O Si O O O O Si O O Si O O O O O Si O Si O Si Si Si O O O O Hf O O O Hf Hf O Hf O Hf Hf O O Hf O O O O Hf O O O O Hf Hf O O O Hf O O Hf O O O O Hf O Hf Hf O O Hf Hf Hf O O O O O O O O O Hf O O Hf Hf Hf Hf O O O O Hf O O O O Mg O O O O O O O O Nb Mg O Nb O O Mg O O O Nb Nb Mg", "tags": "0001010110010101001110110111000101111000000100001001010101111010110001011212121111122222121211121222222211212221121212112122121111212212112221111111111111111111111111", "positions_angstrom": [[7.743, 0.365, 5.635], [9.655, 6.299, 8.254], [7.18, 1.645, 6.51], [8.43, 6.814, 11.133], [1.966, 5.513, 5.838], [2.425, 3.356, 9.734], [10.245, 7.582, 7.469], [2.076, 9.611, 10.417], [5.113, 3.282, 14.446], [6.762, 8.245, 5.441], [7.498, 1.3, 8.088], [2.512, 0.694, 10.67], [8.402, 5.485, 7.604], [6.936, 6.223, 11.136], [0.429, 5.288, 8.176], [8.338, 0.657, 13.957], [3.124, 0.401, 6.862], [3.268, 7.054, 7.6], [4.336, 8.459, 12.367], [4.421, 3.454, 12.935], [9.413, 6.113, 12.176], [9.973, 4.476, 5.884], [5.343, 5.916, 11.286], [4.053, 2.017, 12.454], [5.882, 6.712, 7.428], [0.841, 7.196, 14.832], [8.345, 8.386, 11.681], [7.368, 10.256, 10.183], [1.796, 0.036, 7.732], [5.55, 1.588, 6.311], [4.544, 6.226, 8.186], [0.391, 8.48, 14.021], [3.195, 3.532, 8.278], [9.144, 6.757, 9.705], [0.039, 2.358, 12.665], [9.524, 1.071, 12.849], [8.288, 2.13, 18.079], [1.057, 1.199, 8.626], [6.973, 10.341, 8.638], [4.412, 6.795, 5.302], [4.245, 4.676, 7.804], [9.366, 8.758, 5.45], [4.045, 2.17, 8.387], [7.992, 5.452, 14.279], [7.913, 9.271, 6.03], [8.308, 4.665, 6.206], [7.144, 5.593, 5.403], [2.264, 9.379, 8.777], [1.226, 2.129, 13.8], [2.872, 6.86, 6.022], [5.365, 10.351, 8.279], [4.706, 6.235, 9.811], [7.734, 9.245, 7.679], [0.6, 9.35, 10.908], [6.051, 6.814, 5.817], [0.532, 2.333, 11.138], [7.751, 3.126, 6.18], [7.133, 9.52, 11.593], [3.111, 8.755, 11.359], [4.61, 6.844, 12.415], [2.448, 6.824, 14.729], [1.903, 3.441, 7.266], [6.026, 5.876, 18.091], [0.908, 4.65, 6.743], [5.192, 4.392, 11.835], [9.398, 5.218, 13.531], [0.64, 10.018, 6.761], [0.274, 8.526, 6.27], [4.538, 0.976, 7.429], [1.653, 1.92, 10.023], [1.712, 7.989, 5.632], [5.659, 8.951, 11.548], [8.681, 7.534, 19.678], [2.126, 5.827, 21.877], [9.79, 2.379, 19.538], [10.099, 2.332, 21.67], [6.679, 0.359, 16.446], [2.126, 9.328, 21.88], [4.559, 2.35, 19.566], [4.627, 5.824, 19.503], [4.215, 9.235, 13.799], [9.791, 5.824, 19.6], [5.84, 9.397, 18.189], [3.592, 9.326, 23.277], [6.256, 0.584, 22.175], [7.372, 2.335, 21.878], [4.844, 5.833, 21.693], [6.256, 7.582, 22.176], [3.109, 2.34, 18.078], [4.887, 0.58, 23.65], [3.134, 4.406, 13.434], [7.702, 4.084, 23.694], [9.81, 9.337, 19.59], [5.897, 4.002, 20.006], [0.723, 4.014, 20.039], [7.369, 9.333, 21.881], [0.719, 9.383, 18.148], [3.592, 2.326, 23.278], [8.849, 2.332, 23.258], [10.141, 7.582, 23.625], [7.701, 0.585, 23.693], [10.097, 5.831, 21.67], [3.591, 5.827, 23.275], [4.844, 9.332, 21.694], [0.655, 5.753, 18.162], [1.977, 0.608, 18.273], [2.444, 7.576, 23.694], [8.697, 0.573, 19.904], [2.444, 4.077, 23.693], [4.887, 7.578, 23.651], [1.012, 0.577, 22.158], [5.938, 7.6, 20.029], [1.802, 7.476, 18.191], [1.012, 4.077, 22.156], [3.378, 7.586, 19.609], [2.444, 0.576, 23.698], [6.924, 5.841, 15.901], [8.849, 5.831, 23.258], [2.001, 4.116, 18.37], [3.43, 4.151, 19.79], [10.142, 4.078, 23.626], [8.374, 9.469, 18.046], [10.139, 0.582, 23.626], [4.887, 4.08, 23.652], [3.383, 9.394, 17.543], [4.845, 2.334, 21.695], [6.048, 0.663, 20.019], [5.763, 2.092, 17.933], [4.467, 9.256, 19.632], [9.748, 3.72, 13.021], [2.127, 2.326, 21.88], [7.163, 7.683, 18.261], [1.011, 7.578, 22.156], [8.848, 9.331, 23.258], [5.08, 9.547, 16.232], [7.371, 5.832, 21.879], [0.721, 7.593, 19.983], [8.712, 4.178, 19.511], [7.702, 7.581, 23.692], [6.256, 4.082, 22.176], [10.097, 9.332, 21.67], [4.498, 0.898, 15.441], [0.739, 0.67, 19.958], [9.037, 10.257, 15.026], [10.124, 9.285, 12.477], [6.282, 7.886, 16.172], [0.631, 2.428, 17.955], [3.445, 0.486, 19.75], [7.326, 10.36, 12.937], [8.326, 6.378, 17.233], [0.107, 5.788, 14.473], [0.761, 7.682, 16.374], [7.406, 1.889, 14.47], [0.863, 2.381, 15.721], [10.487, 9.521, 16.018], [1.291, 0.585, 16.224], [6.063, 2.198, 15.75], [6.773, 3.867, 16.42], [4.897, 5.704, 15.434], [7.094, 3.906, 18.396], [2.048, 3.971, 16.142], [9.702, 2.76, 15.647], [3.153, 5.826, 17.799], [7.263, 0.611, 18.44], [3.229, 5.195, 15.113], [3.655, 0.642, 13.664]]}, "structure_after_r2SCAN": {"cell_angstrom": [10.5, 10.5, 29.0], "elements": "O Si Si Si O O O Si O O O O O O O Si O O Si Si O O Si O O Si O O Si O Si O Si O Si O O O Si O O O O O Si Si O O O Si O O O O Si O O Si O O O O O Si O Si O Si Si Si O O O O Hf O O O Hf Hf O Hf O Hf Hf O O Hf O O O O Hf O O O O Hf Hf O O O Hf O O Hf O O O O Hf O Hf Hf O O Hf Hf Hf O O O O O O O O O Hf O O Hf Hf Hf Hf O O O O Hf O O O O Mg O O O O O O O O Nb Mg O Nb O O Mg O O O Nb Nb Mg", "tags": "0001010110010101001110110111000101111000000100001001010101111010110001011212121111122222121211121222222211212221121212112122121111212212112221111111111111111111111111", "positions_angstrom": [[7.743, 0.365, 5.635], [9.655, 6.299, 8.254], [7.18, 1.645, 6.51], [8.43, 6.874, 11.076], [1.966, 5.513, 5.838], [2.446, 3.343, 9.742], [10.245, 7.582, 7.469], [1.976, 9.605, 10.407], [4.867, 3.298, 14.076], [6.762, 8.245, 5.441], [7.498, 1.3, 8.088], [2.36, 0.708, 10.774], [8.402, 5.485, 7.604], [6.96, 6.252, 11.006], [0.429, 5.288, 8.176], [8.19, 0.688, 13.687], [3.124, 0.401, 6.862], [3.268, 7.054, 7.6], [4.283, 8.261, 12.251], [4.547, 3.215, 12.426], [9.391, 6.16, 12.114], [9.973, 4.476, 5.884], [5.414, 5.834, 11.154], [4.597, 1.715, 11.992], [5.882, 6.712, 7.428], [0.844, 6.967, 14.393], [8.255, 8.415, 11.66], [7.308, 10.266, 10.185], [1.796, 0.036, 7.732], [5.55, 1.588, 6.311], [4.544, 6.226, 8.186], [0.315, 8.298, 13.709], [3.195, 3.532, 8.278], [9.164, 6.842, 9.667], [-0.23, 2.383, 12.353], [9.21, 1.131, 12.438], [8.078, 2.088, 17.636], [1.057, 1.199, 8.626], [6.973, 10.341, 8.638], [4.412, 6.795, 5.302], [4.245, 4.676, 7.804], [9.366, 8.758, 5.45], [4.045, 2.17, 8.387], [7.726, 5.388, 14.015], [7.913, 9.271, 6.03], [8.308, 4.665, 6.206], [7.144, 5.593, 5.403], [2.264, 9.379, 8.777], [1.004, 2.068, 13.395], [2.872, 6.86, 6.022], [5.365, 10.351, 8.279], [4.678, 6.277, 9.782], [7.734, 9.245, 7.679], [0.495, 9.351, 10.855], [6.051, 6.814, 5.817], [0.315, 2.435, 10.851], [7.751, 3.126, 6.18], [6.995, 9.475, 11.539], [3.024, 8.754, 11.368], [4.598, 6.661, 12.314], [2.233, 6.348, 13.799], [1.903, 3.441, 7.266], [5.74, 5.892, 17.65], [0.908, 4.65, 6.743], [5.409, 4.261, 11.509], [9.194, 5.182, 13.392], [0.64, 10.018, 6.761], [0.274, 8.526, 6.27], [4.538, 0.976, 7.429], [1.594, 1.95, 9.992], [1.712, 7.989, 5.632], [5.569, 8.801, 11.403], [8.491, 7.511, 19.308], [1.907, 5.753, 21.41], [9.617, 2.308, 19.078], [9.88, 2.258, 21.203], [6.593, 0.257, 15.952], [1.908, 9.254, 21.413], [4.371, 2.274, 19.111], [4.396, 5.751, 19.082], [4.223, 9.038, 13.69], [9.54, 5.768, 19.055], [5.72, 9.337, 17.75], [3.374, 9.252, 22.81], [6.038, 0.509, 21.708], [7.153, 2.261, 21.411], [4.626, 5.759, 21.226], [6.038, 7.507, 21.708], [2.946, 2.273, 17.599], [4.669, 0.506, 23.183], [3.098, 4.007, 12.63], [7.484, 4.009, 23.227], [9.67, 9.268, 19.116], [5.713, 3.918, 19.506], [0.545, 3.926, 19.559], [7.151, 9.259, 21.413], [0.545, 9.279, 17.621], [3.374, 2.252, 22.81], [8.63, 2.258, 22.791], [9.923, 7.508, 23.158], [7.482, 0.51, 23.226], [9.879, 5.757, 21.203], [3.372, 5.753, 22.808], [4.625, 9.258, 21.227], [0.464, 5.673, 17.671], [1.84, 0.512, 17.81], [2.226, 7.502, 23.226], [8.513, 0.503, 19.454], [2.226, 4.003, 23.226], [4.669, 7.504, 23.183], [0.794, 0.503, 21.691], [5.747, 7.546, 19.592], [1.679, 7.349, 17.8], [0.794, 4.003, 21.688], [3.207, 7.578, 19.203], [2.225, 0.502, 23.231], [6.611, 5.782, 15.598], [8.63, 5.756, 22.79], [1.837, 4.038, 17.947], [3.236, 4.018, 19.397], [9.924, 4.004, 23.159], [8.217, 9.384, 17.612], [9.921, 0.507, 23.159], [4.669, 4.006, 23.184], [3.291, 9.426, 17.131], [4.626, 2.259, 21.227], [5.864, 0.565, 19.576], [5.554, 1.849, 17.468], [4.309, 9.234, 19.164], [9.5, 3.724, 12.772], [1.908, 2.251, 21.412], [6.997, 7.614, 17.921], [0.793, 7.504, 21.688], [8.629, 9.257, 22.791], [4.962, 9.475, 15.772], [7.152, 5.758, 21.411], [0.506, 7.513, 19.52], [8.546, 4.063, 19.184], [7.484, 7.507, 23.225], [6.038, 4.008, 21.709], [9.879, 9.257, 21.203], [4.373, 0.847, 14.969], [0.548, 0.56, 19.475], [9.144, 10.22, 14.501], [9.965, 9.389, 12.415], [6.233, 7.814, 15.794], [0.479, 2.339, 17.49], [3.255, 0.447, 19.328], [7.042, 10.326, 12.887], [8.116, 6.069, 17.116], [-0.185, 5.69, 14.45], [1.173, 7.568, 15.867], [7.315, 1.952, 14.21], [0.75, 2.31, 15.318], [10.617, 9.377, 15.496], [1.261, 0.515, 15.75], [5.877, 2.097, 15.421], [6.422, 3.801, 16.103], [4.625, 5.68, 15.065], [7.003, 3.921, 17.995], [2.028, 3.9, 15.576], [9.588, 2.683, 15.256], [2.975, 5.723, 17.555], [7.116, 0.508, 18.021], [3.202, 4.828, 14.342], [3.74, 0.463, 13.114]]}, "run_times": ["melt and quench of 2 cells with the learned potential PET-MAD, 64 runs (166 atoms): 3,460 to 5,289 s each on 4 vCPUs (AMD EPYC).", "r²SCAN relaxation, 128 runs (166 atoms): 103 to 1,461 s each on 16 vCPUs (AMD EPYC, Intel Xeon).", "HSE06 single point, 4 runs (166 atoms): 423 to 511 s each on 16 vCPUs (AMD EPYC)."]}